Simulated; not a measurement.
{"formula": "SrCaZn4", "space_group": "Imm2", "property": "orbital make-up of the electronic states", "method": {"name": "r²SCAN, with Löwdin's projections of the states", "program": "our DFT code", "known_error": "In our tests on 61 crystals, our DFT code and VASP agreed within 0.05 eV on a centre and 1 point on a share nine times in ten, but another choice of orbitals often changes a share by 10 to 60% of itself, and typically moves a centre by 0.1 eV, or by 0.3 for an early metal's d and 0.7 for a metal's p."}, "notes": ["Our DFT code projects the states on free atoms' orbitals, made orthogonal by Löwdin's method, and our own script averages over energy, so counts and shares are approximate.", "A shell's centre is the mean energy of the middle 80% of its filled states, over all its element's atoms, and its marks are the means around their 10% and 90% points. Its count includes its share of the bonds, so a formally empty shell has one too.", "In our tests against measurement (in arXiv:1505.05245 and arXiv:2007.11150), r²SCAN put the d states of Zn and Cd 1.6 to 3.2 eV too high.", "Energies are from the Fermi level, and states are counted down to −17 eV. A shell may have gaps between its marks, so its centre is a mean and needn't be a level. Weight in a distant band can pull a mark far out, and the centre too.", "Densities of states are of both spins, and are converged to about 5%, except beside narrow peaks and in dips. Those at the Fermi level are averaged over about 0.1 eV, so beside a steep edge they take in its tail.", "The empty d shells of Sr and Ca are projected on for the shares, and not for the counts.", "The d shells of Sr and Ca are wide enough to take in part of the neighbours' states, so their weight at the Fermi level can be too high."], "caution": "Some of these results are doubtful; see the notes after them.", "structure": {"cell": {"a": 4.65, "b": 7.571, "c": 7.502}, "sites": [["Sr", "2a", 0, 0, 0], ["Ca", "2b", 0, 0.5, 0.1051], ["Zn", "4d", 0, 0.1819, 0.3984], ["Zn", "4d", 0, 0.3169, 0.7241]], "relaxed_in": "r²SCAN", "starting_structure": "a calculated one from the Alexandria database"}, "values": {"filled_shells": {"Zn 3d": {"electrons_per_atom": 10.0, "centre_eV": -7.29, "lower_mark_eV": -7.6, "upper_mark_eV": -6.9}}, "states_at_the_fermi_level_per_eV_per_atom": 0.5, "mean_states_per_eV_per_atom_in_ranges_from_the_fermi_level": {"−1.5 to 0 eV": 0.46, "−0.3 to 0 eV": 0.58, "0 to 0.3 eV": 0.47, "0 to 1.5 eV": 0.41}, "shares_at_the_fermi_level_percent": {"Sr 4d": 26, "Ca 3d": 19, "Zn 3d": 1, "the rest": 54}, "states_at_the_fermi_level_per_eV_per_atom_of_its_element": {"Sr 4d": 0.8, "Ca 3d": 0.56, "Zn 3d": 0.005}}, "ground_state": {"method": "r²SCAN", "program": "our DFT code", "energy_above_hull_meV_per_atom": 8, "magnetic_order": "none"}, "notes_on_the_results": {"notes": ["Within 1.5 eV of the Fermi level the density of states, per eV and atom and averaged over about 0.1 eV, is highest (0.62) at −0.25 eV. It stays above half of that from −1.38 to +1.03 eV. Within 1.5 eV of the Fermi level it is lowest (0.20) at +1.40 eV.", "The rest of the states lies in shells that aren't named, such as most elements' outer s, or in no orbital, as between the atoms. At the Fermi level it is so large that the named shells are a poor description. Most metals' empty p shells aren't projected on, so their neighbours' counts and shares take in part of that weight."]}, "run_times": {"this_property": ["Our DFT code, r²SCAN single point with density of states, 2 runs (6 atoms, 9×9×9 k-mesh, 17×17×17 k-mesh for the density of states): 40 to 41 s each on 16 vCPUs (AMD EPYC).", "Of these, the runs added for the analysis of the shells (methods run: r²SCAN) used 11 vCPU-minutes.", "Of these, the runs added for the analysis of the Fermi level (methods run: r²SCAN) used 11 vCPU-minutes.", "A calculation may also rest on runs that weren't added for it."]}}